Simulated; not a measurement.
{"formula": "SrLaCu2AmO6", "space_group": "I4mm", "property": "relaxed structure and formation energy", "method": {"name": "r²SCAN", "program": "dft", "known_error": "On compounds of Pa to Cm in our tests, with or without rVV10, it missed over 50 measured formation enthalpies by 0.07 to 0.08 eV per atom and 147 volumes by 2.2% on average."}, "notes": ["DFT took every step of the relaxation. No distortion of lower symmetry was looked for, except any that an order of spins or orbitals brings, so the crystal may be unstable against one.", "The values with spin–orbit coupling rest on a further run, with no atom moved and the spins started along c. All the others leave it out. With Pa to Cm we haven't tested the coupling's effect on the formation energy against measurement, and it can differ much between functionals and between programs.", "The hull is built from a list of measured and predicted phases of these elements, in the same method. Most of those were relaxed by a learned potential and then loosely by DFT, which in a few left the potential's cell as it was.", "In our tests the cohesive energies of 22 transition metals missed by 0.4 eV per atom on average, and a compound carries its elements' errors in proportion.", "In our tests the cohesive energies of Th to Cm missed by up to 1 eV per atom.", "The density takes Am's mass number as 243.", "A label such as Cu1 counts that element's sites, in the structure's order.", "Our list of phases has no other structure of this formula, so none was compared.", "Nearly all the compounds of Am from which the hull is built are copies of like elements' compounds, so a missing competing phase is likelier than usual.", "r²SCAN binds monovalent Cu in oxides too weakly against divalent Cu and the metal, by about 0.1 eV for each Cu atom in our test against measurement. So it makes Cu₂O unstable against CuO and Cu, though the real one is stable.", "A partly filled 5f shell has several states in r²SCAN, and a calculation can end in one that is up to 0.1 eV per atom above the lowest, with another gap and another ranking of the magnetic orders. In our tests against measurement, r²SCAN bound trivalent americium too weakly, by about 0.8 eV for each Am atom, and tetravalent by 0.4. So it can make americium divalent where it really isn't.", "The moments on americium are the spins alone, without the orbital moment. In trivalent americium, the usual kind, the orbital moment cancels the spin, so americium may really have no moment.", "Americium has no stable isotope, so this crystal is radioactive.", "Its gap is called direct or indirect in the zone of the magnetic cell, which is twice as large as the crystal's primitive cell and folds its bands. r²SCAN puts the filled 5f levels of americium too high and the empty ones too low, so the real gap may be much wider than r²SCAN's, as it was by 1.5 to 2 eV in our tests of three dioxides.", "With spin–orbit coupling a gap in r²SCAN is usually too narrow, so it needn't be nearer the real one than the gap without.", "r²SCAN can choose the wrong magnetic order, or give one to a crystal that really has none."], "structure": {"cell": {"a": 3.833, "c": 19.688}, "sites": [["Sr", "2a", 0, 0, 0], ["La", "2a", 0, 0, 0.3601], ["Cu", "2a", 0, 0, 0.5913], ["Cu", "2a", 0, 0, 0.7639], ["Am", "2a", 0, 0, 0.1778], ["O", "2a", 0, 0, 0.4729], ["O", "2a", 0, 0, 0.8763], ["O", "4b", 0, 0.5, 0.1025], ["O", "4b", 0, 0.5, 0.2571]], "relaxed_in": "r²SCAN", "before_relaxation": {"source": "a guess, made by putting other elements into another crystal's structure, with its cell estimated from like compounds, by learned potentials and a fit to DFT's volumes", "space_group": "I4mm", "cell": {"a": 3.807, "c": 19.728}, "sites": [["Sr", "2a", 0, 0, 0], ["La", "2a", 0, 0, 0.3613], ["Cu", "2a", 0, 0, 0.5888], ["Cu", "2a", 0, 0, 0.7676], ["Am", "2a", 0, 0, 0.1785], ["O", "2a", 0, 0, 0.4722], ["O", "2a", 0, 0, 0.8781], ["O", "4b", 0, 0.5, 0.1026], ["O", "4b", 0, 0.5, 0.2593]]}}, "values": {"formation_energy_eV_per_atom": -2.408, "energy_above_hull_meV_per_atom": 56, "cohesive_energy_eV_per_atom": 5.39, "band_gap_eV": 0.16, "gap_is_direct": false, "least_direct_gap_eV": 0.26, "density_g_per_cm3": 7.95, "volume_Å3_per_atom": 13.15, "magnetic_order": "antiferromagnetic", "kind_of_order_is_decided_in_this_method": true, "net_moment_μB_per_formula_unit": 0.0, "formation_energy_with_spin_orbit_eV_per_atom": -2.423, "band_gap_with_spin_orbit_eV": 0.0, "dimensions_of_bonding": 3, "is_polar": true, "nearest_neighbours_Å": {"Cu–O": 1.92, "La–O": 2.22, "Am–O": 2.42, "Sr–O": 2.44}, "neighbours": {"Sr": "9 O (1 at 2.44, 4 at 2.76 and 4 at 2.78 Å)", "La": "9 O (1 at 2.22, 4 at 2.73 and 4 at 2.79 Å)", "Cu1": "5 O (4 at 1.93 and 1 at 2.33 Å) [CuO₅ square pyramid]", "Cu2": "5 O (4 at 1.92 and 1 at 2.21 Å) [CuO₅ square pyramid]", "Am": "8 O (4 at 2.42 and 4 at 2.47 Å) [AmO₈ cube]", "O1": "1 La at 2.22 Å, 1 Cu at 2.33 Å and 4 Sr at 2.76 Å", "O2": "1 Cu at 2.21 Å, 1 Sr at 2.44 Å and 4 La at 2.73 Å", "O3": "2 Cu at 1.93 Å (167° apart), 2 Am at 2.42 Å and 2 Sr at 2.78 Å", "O4": "2 Cu at 1.92 Å (172° apart), 2 Am at 2.47 Å and 2 La at 2.79 Å"}, "shortest_distances_of_other_pairs_Å": {"Cu–Am": 3.2, "Sr–Cu": 3.25, "La–Cu": 3.31, "Cu–Cu": 3.4, "Sr–Am": 3.5, "La–Am": 3.59, "Sr–Sr": 3.83, "La–La": 3.83, "Am–Am": 3.83, "Sr–La": 3.86}, "lowest_mixture_of_other_formulas": [{"formula": "SrCuO2", "space_group": "Cmcm", "share_of_atoms": 0.364, "formation_energy_eV_per_atom": -1.941, "structure_is_from": "the Materials Project"}, {"formula": "La2CuO4", "space_group": "I4/mmm", "share_of_atoms": 0.318, "formation_energy_eV_per_atom": -2.874, "structure_is_from": "the Materials Project"}, {"formula": "AmO2", "space_group": "Fm-3m", "share_of_atoms": 0.273, "formation_energy_eV_per_atom": -3.092}, {"formula": "Cu", "share_of_atoms": 0.045}], "energy_above_that_mixture_meV_per_atom": 56}, "notes_on_the_results": {"notes": ["Through its 9 O, Sr shares faces with 4 Sr, 4 Cu and 1 Am, edges with 4 La, and corners with 4 Sr, 1 Cu and 4 Am. Through its 9 O, La shares faces with 4 La, 4 Cu and 1 Am, edges with 4 Sr, and corners with 4 La, 1 Cu and 4 Am. Through its 5 O, Cu1 shares faces with 4 Sr, edges with 4 Am, and corners with 1 La and 4 Cu (Cu–O–Cu 167°). Through its 5 O, Cu2 shares faces with 4 La, edges with 4 Am, and corners with 1 Sr and 4 Cu (Cu–O–Cu 172°). Through its 8 O, Am shares faces with 1 Sr and 1 La, edges with 8 Cu and 4 Am, and corners with 4 Sr and 4 La.", "The formation energy is relative to fcc Sr (ferromagnetic in r²SCAN, unlike the real metal; the moments lower that metal by about 8 meV per Sr atom), double hcp La, fcc Cu, distorted double hcp Am (antiferromagnetic in r²SCAN, unlike the real metal) and O₂ molecules.", "The relaxed crystal is itself among the listed phases, one built by analogy with a form of SrLaNdCu₂O₆.", "With spin–orbit coupling it has no gap, as the valence and conduction bands overlap by at least 0.03 eV."]}, "run_times": {"relaxation_and_ground_state": ["r²SCAN single point, 16 runs (spin-polarised): from 21 s (11 atoms, 72 k-points) to 69 s (22 atoms, 64 k-points, light settings) on 4 vCPUs (AMD EPYC), summing to 9.0 min.", "r²SCAN single point, 4 runs (spin-polarised): from 17 s (22 atoms, 100 k-points, light settings) to 38 s (22 atoms, 128 k-points) on 16 vCPUs (AMD EPYC), summing to 1.8 min.", "r²SCAN relaxation, 2 runs (spin-polarised): 2.3 min (11 atoms, 256 k-points, 11 steps) and 3.9 min (22 atoms, 128 k-points, 9 steps) on 16 vCPUs (AMD EPYC).", "r²SCAN single point with band energies, 3 runs (22 atoms, spin-polarised): from 22 s (48 k-points, bands at 12 k-points) to 62 s (128 k-points, bands at 99 k-points) on 16 vCPUs (AMD EPYC), summing to 1.9 min.", "r²SCAN+SOC single point with band energies (22 atoms, 48 k-points, bands at 12 k-points): 2.2 min on 16 vCPUs (AMD EPYC).", "Together these used 3.9 vCPU-hours."]}}